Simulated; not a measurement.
{"formula": "FeTa4Te4", "space_group": "Pbam", "property": "band gap", "method": {"name": "HSE06, without phonons or spin–orbit coupling", "program": "dft", "known_error": "In our tests HSE06 left no gap in two magnets that are measured to have one of about 1 eV or more."}, "notes": ["The calculation keeps the crystal's symmetry, so it could miss a gap that needs orbitals or charges to order, or atoms to pair.", "The remaining notes are on the crystal's structure and ground state.", "r²SCAN+rVV10 can give a metal moments that are too large, or that the real one lacks, and can choose the wrong order."], "caution": "Some of these results are doubtful; see the notes after them.", "structure": {"cell": {"a": 10.6, "b": 18.457, "c": 4.81}, "sites": [["Fe", "4e", 0, 0, 0.25], ["Ta", "4g", 0.0647, 0.118, 0], ["Ta", "4g", 0.2073, 0.9637, 0], ["Ta", "4h", 0.1005, 0.8908, 0.5], ["Ta", "4h", 0.192, 0.0581, 0.5], ["Te", "4g", 0.1727, 0.8116, 0], ["Te", "4g", 0.1678, 0.6002, 0], ["Te", "4h", 0.1088, 0.2048, 0.5], ["Te", "4h", 0.1435, 0.4358, 0.5]], "relaxed_in": "r²SCAN+rVV10", "starting_structure": "a calculated one from the Materials Project"}, "values": {"band_gap_eV": 0.0}, "ground_state": {"method": "r²SCAN+rVV10", "program": "dft", "energy_above_hull_meV_per_atom": 0, "band_gap_eV": 0.0, "band_gap_with_spin_orbit_eV": 0.0, "magnetic_order": "antiferromagnetic"}, "notes_on_the_results": {"notes": ["The moments change markedly in HSE06: one on Fe is 2.52 μB, against 1.43 μB in r²SCAN+rVV10.", "The remaining notes are on the crystal's structure and ground state.", "Against the structure on which the magnetic orders were first compared, the lowest one's relaxation strains the crystal by up to 1.2% and shifts atoms by up to 0.05 Å."]}, "run_times": {"this_property": ["HSE06 single point with band energies, 2 runs (36 atoms, 6 k-points, bands at 10 k-points, spin-polarised): 4.3 to 4.4 min each on 32 vCPUs (AMD EPYC).", "PBEsol+U single point, 2 runs (36 atoms, 4 k-points, spin-polarised): 29 to 36 s each on 4 vCPUs (AMD EPYC).", "PBEsol+U search for the lowest filling of the orbitals (36 atoms, 4 k-points, spin-polarised, light settings): 8.8 min on 16 vCPUs (AMD EPYC).", "PBEsol+U single point (36 atoms, 4 k-points, spin-polarised): 3.3 min on 4 vCPUs (AMD EPYC).", "Together these used 7.2 vCPU-hours."]}}